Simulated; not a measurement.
{"formula": "Ba2MgSn", "space_group": "Fm-3m", "property": "band gap", "method": {"name": "HSE06, without phonons or spin–orbit coupling, but for the values that name the coupling", "program": "dft", "known_error": "In our tests HSE06 closed several narrow gaps, of up to 0.3 eV, and an optical one of 0.75 eV. A zero can also be false where the real crystal has a lower symmetry."}, "values": {"band_gap_eV": 0.0, "band_gap_with_spin_orbit_eV": 0.0}, "structure": {"cell": {"a": 8.547}, "sites": [["Ba", "8c", 0.25, 0.25, 0.25], ["Mg", "4a", 0, 0, 0], ["Sn", "4b", 0.5, 0.5, 0.5]], "relaxed_in": "r²SCAN", "starting_structure": "a calculated one from the Alexandria database"}, "ground_state": {"method": "r²SCAN", "program": "dft", "energy_above_hull_meV_per_atom": 126, "band_gap_eV": 0.0, "band_gap_with_spin_orbit_eV": 0.0, "magnetic_order": "none"}, "notes_on_the_results": {"notes": ["The valence and conduction bands overlap, by at least 0.31 eV.", "When HSE06 is made self-consistent with spin–orbit coupling, any gap is still under 0.05 eV."]}, "run_times": {"this_property": ["HSE06 single point with band energies (4 atoms, 5×5×5 k-mesh, bands at 5 k-points): 9 s on 16 vCPUs (AMD EPYC).", "HSE06+SOC single point with band energies (4 atoms, 5×5×5 k-mesh, bands at 2 k-points): 58 s on 16 vCPUs (AMD EPYC).", "Together these used 18 vCPU-minutes."]}}